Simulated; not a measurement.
{"formula": "Cs2H3AsSeO8", "space_group": "P-1", "property": "orbital make-up of the electronic states", "method": {"name": "r²SCAN, with Löwdin's projections of the states", "program": "our DFT code", "known_error": "In our tests on 61 crystals, our DFT code and VASP agreed within 0.05 eV on a centre and 1 point on a share nine times in ten, but another choice of orbitals often changes a share by 10 to 60% of itself, and typically moves a centre by 0.1 eV, or by 0.3 for an early metal's d and 0.7 for a metal's p."}, "notes": ["Our DFT code projects the states on free atoms' orbitals, made orthogonal by Löwdin's method, and our own script averages over energy, so counts and shares are approximate.", "A shell's centre is the mean energy of the middle 80% of its filled states, over all its element's atoms, and its marks are the means around their 10% and 90% points. Its count includes its share of the bonds, so a formally empty shell has one too.", "What a shell has below the lowest energy that is counted, as in the 2s bands of N, O and F, is left out, so its count can be short.", "Energies are from the valence-band top, and states are counted down to −12 eV, or −17 for Cs 5p and As 4s. A shell may have gaps between its marks, so its centre is a mean and needn't be a level. Weight in a distant band can pull a mark far out, and the centre too.", "The shares of the highest filled and the lowest empty state are means over any states that are degenerate with them. Those within 0.3 eV can differ, since a flatter band nearby can outweigh that state.", "The empty d shell of Cs isn't projected on, so the other atoms' shares take in part of that weight.", "These states are calculated without spin–orbit coupling, which would split Cs 5p and Se 4p.", "The remaining notes are on the crystal's structure and ground state.", "The gap in r²SCAN is typically 20 to 30% too narrow, by our tests."], "caution": "Some of these results are doubtful; see the notes after them.", "values": {"filled_shells": {"Cs 5p": {"electrons_per_atom": 6.0, "centre_eV": -5.27, "lower_mark_eV": -5.6, "upper_mark_eV": -4.3}, "H 1s": {"electrons_per_atom": 0.4, "centre_eV": -6.63, "lower_mark_eV": -9.3, "upper_mark_eV": -3.3}, "As 4s": {"electrons_per_atom": 0.6, "centre_eV": -8.48, "lower_mark_eV": -9.2, "upper_mark_eV": -4.8}, "As 4p": {"electrons_per_atom": 1.3, "centre_eV": -4.39, "lower_mark_eV": -6.9, "upper_mark_eV": -1.9}, "Se 4p": {"electrons_per_atom": 1.4, "centre_eV": -4.81, "lower_mark_eV": -6.5, "upper_mark_eV": -3.1}, "O 2p": {"electrons_per_atom": 5.0, "centre_eV": -1.99, "lower_mark_eV": -6.2, "upper_mark_eV": -0.2}}, "shares_within_0.3_eV_of_the_valence_band_top_percent": {"O 2p": 97, "As 4p": 1, "the rest": 2}, "shares_within_0.3_eV_of_the_conduction_band_bottom_percent": {"O 2p": 25, "As 4s": 4, "H 1s": 4, "the rest": 67}, "shares_of_the_highest_filled_state_percent": {"O 2p": 96, "the rest": 3}, "shares_of_the_lowest_empty_state_percent": {"O 2p": 22, "As 4s": 4, "H 1s": 3, "the rest": 71}}, "structure": {"cell": {"a": 7.99, "b": 8.052, "c": 8.065, "alpha": 88.03, "beta": 88.88, "gamma": 79.35}, "sites": [["Cs", "2i", 0.1125, 0.2789, 0.6594], ["Cs", "2i", 0.3793, 0.2269, 0.1675], ["H", "1a", 0, 0, 0], ["H", "1h", 0.5, 0.5, 0.5], ["H", "2i", 0.231, 0.8794, 0.6186], ["H", "2i", 0.2633, 0.6163, 0.05], ["As", "2i", 0.1046, 0.7488, 0.8327], ["Se", "2i", 0.3827, 0.7514, 0.3313], ["O", "2i", -0.0014, 0.339, 0.3025], ["O", "2i", 0.0151, 0.1446, 0.017], ["O", "2i", 0.2244, 0.8877, 0.7429], ["O", "2i", 0.247, 0.9016, 0.421], ["O", "2i", 0.2546, 0.5937, 0.9295], ["O", "2i", 0.2818, 0.6139, 0.2506], ["O", "2i", 0.4899, 0.3527, 0.5186], ["O", "2i", 0.498, 0.1685, 0.8036]], "relaxed_in": "r²SCAN", "starting_structure": "a calculated one from the Materials Project"}, "ground_state": {"method": "r²SCAN", "program": "our DFT code", "energy_above_hull_meV_per_atom": 4, "magnetic_order": "none"}, "notes_on_the_results": {"notes": ["The highest energy at which Cs 5p holds most of the states is −4.99 eV, with no empty range between that and the next filled states.", "The rest of the states lies in shells that aren't named, such as most elements' outer s, or in no orbital, as between the atoms. At the conduction-band bottom it is so large that the named shells are a poor description. Most metals' empty p shells aren't projected on, so their neighbours' counts and shares take in part of that weight."]}, "run_times": {"this_property": ["Our DFT code, r²SCAN single point with density of states (30 atoms, 48 k-points, 7×7×7 k-mesh for the density of states): 2.3 min on 16 vCPUs (Intel Xeon)."]}}